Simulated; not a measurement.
{"formula": "CsBiMnSe3", "space_group": "Cmcm", "property": "magnetic ordering temperature, exchange couplings and magnons", "method": {"name": "r²SCAN linear response, with a classical Monte Carlo", "program": "The DFT code and UppASD 6.0.2", "known_error": "On insulators it came within a fifth of the measured ordering temperature for 10 of 16 in our first test, but within a quarter for only 3 of 11 in a second, where it gave 0.5 to 5 times the measured one."}, "notes": ["The spins are turned slightly, with all the electrons free to relax, and the energy is mapped on E = −Σ J e·e over pairs of unit vectors, so a positive J favours parallel spins.", "The response is on a k-mesh of 36 points, with 252 empty bands and a smearing of 0.05 eV.", "The Curie–Weiss temperature is much rougher than an ordering temperature, and can have the wrong sign where couplings compete.", "A coupling's neighbours are the number of such pairs that an atom of its first site has, on average.", "With the same couplings, quantum spins S would have mean-field and Curie–Weiss temperatures (S + 1)/S times as large as these classical ones.", "For Cr, Mn, Fe and Ni, r²SCAN's couplings are about 1.1 to 1.7 times too strong (judging by Alaei et al., arXiv:2504.15764). Classical spins order too low, which partly hides that in the temperature.", "The values leave out spin–orbit coupling.", "The remaining notes are on the crystal's structure and ground state.", "Without spin–orbit coupling, the gap in r²SCAN+rVV10 of a compound of Pb, Bi or Po can be far wider than the real one, as it is in PbTe and Bi₂Te₃.", "With spin–orbit coupling a gap in r²SCAN+rVV10 is usually too narrow, so it needn't be nearer the real one than the gap without.", "r²SCAN+rVV10 can choose the wrong magnetic order, or give one to a crystal that really has none."], "caution": "Some of these results are doubtful; see the notes after them.", "values": {"neel_temperature_K": 32, "mean_field_temperature_K": 153, "curie_weiss_temperature_K": -187, "model_keeps_the_order": true, "magnon_bandwidth_meV": 17, "fastest_magnon_speed_km_per_s": 11, "mean_spins_with_what_they_induce_μB": {"Mn": 4.93}, "chief_couplings": [{"pair": "Mn–Mn", "distance_Å": 4.23, "neighbours": 2, "spins": "opposed", "J_meV": -18.9}, {"pair": "Mn–Mn", "distance_Å": 5.77, "neighbours": 2, "spins": "parallel", "J_meV": -1.9}, {"pair": "Mn–Mn", "distance_Å": 7.15, "neighbours": 4, "spins": "opposed", "J_meV": -1.5}, {"pair": "Mn–Mn", "distance_Å": 8.94, "neighbours": 4, "spins": "half opposed", "J_meV": -0.1}]}, "structure": {"cell": {"a": 4.235, "b": 15.793, "c": 11.247}, "sites": [["Cs", "4c", 0, 0.2607, 0.25], ["Bi", "4a", 0, 0, 0], ["Mn", "4c", 0, 0.5404, 0.25], ["Se", "4c", 0, 0.9461, 0.25], ["Se", "8f", 0, 0.3767, 0.5589]], "relaxed_in": "r²SCAN+rVV10", "starting_structure": "a calculated one from the Open Quantum Materials Database"}, "ground_state": {"method": "r²SCAN+rVV10", "program": "dft", "energy_above_hull_meV_per_atom": 28, "magnetic_order": "antiferromagnetic"}, "notes_on_the_results": {"notes": ["In this calculation it is an insulator.", "All of one atom's couplings add up to: Mn +39.6 meV. In such a sum each counts as positive where it favours this order. The model fades them out between 7 and 14 Å, and each sum is of the faded ones, though the chief couplings are given whole. In the model, parallel spins lie 44 meV per spin above this order, with the structure held.", "In the model this order is stable against every small turn, so no spiral, canting or other order lies lower.", "In one direction its order has next to no stiffness, since its layers or chains are hardly coupled or since couplings cancel, and a lone layer or chain of such spins never quite orders. So the Monte Carlo's figure is only an estimate: the temperature at which the order spreads across the finite sample that was simulated, or across one of its layers. Whether and where the real crystal orders would depend on its anisotropy and on quantum fluctuations, which are left out.", "The magnons are from linear spin-wave theory without anisotropy. The long waves' speed in the slowest direction couldn't be settled.", "The remaining notes are on the crystal's structure and ground state.", "The ground state's band edges weren't searched for again with spin–orbit coupling, so its gap with that may be too wide."]}, "run_times": {"this_property": ["r²SCAN single point (24 atoms, 20 k-points, spin-polarised, light settings): 16 s on 16 vCPUs (Intel Xeon).", "r²SCAN single point with exchange couplings (24 atoms, 36 k-points, spin-polarised): 8.3 min on 32 vCPUs (Intel Xeon).", "UppASD, classical Heisenberg Monte Carlo temperature scan with the model's ground state and spin waves (4 spins and 132 couplings per cell, supercells of some thousands of spins): 35 s on 16 vCPUs (Intel Xeon).", "Together these used 4.7 vCPU-hours."]}}